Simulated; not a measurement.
{"formula": "Y2MnS4", "space_group": "Cmc2_1", "property": "effective masses", "method": {"name": "r²SCAN without spin–orbit coupling or phonons, as the bare bands' conductivity masses, averaged over each edge's carriers at 300 K", "program": "The DFT code and BoltzTraP2 26.3.1", "known_error": "We have no test on magnets or on bands as narrow as its holes', whose masses depend strongly on the functional, and whose real carriers often hop as small polarons."}, "notes": ["A carrier's mass is the harmonic mean over directions.", "The distance to the next band is the least at one k-point, among the states within 0.1 eV of the edge.", "The masses are averaged over magnetic domains.", "The moments are held in their order, which a real crystal may have lost at 300 K. Another order, even of nearly the same energy, can halve or double a heavy mass.", "The remaining notes are on the crystal's structure and ground state.", "r²SCAN can choose the wrong magnetic order, or give one to a crystal that really has none."], "caution": "The crystal's structure or ground state is in some doubt; see the notes after the results.", "values": {"electron_mass_mₑ": 0.6, "electron_masses_by_direction_mₑ": {"along a": 0.38, "along b": 0.73, "along c": 0.97}, "electron_density_of_states_mass_mₑ": 0.63, "effective_density_of_conduction_states_at_300_K_per_cm3": 1.2e+19, "distance_to_the_next_conduction_band_of_its_spin_eV": 0.28, "hole_mass_mₑ": 3.9, "hole_masses_by_direction_mₑ": {"along c": 2.3, "along b": 5.0, "along a": 7.6}, "hole_density_of_states_mass_mₑ": 5.0, "effective_density_of_valence_states_at_300_K_per_cm3": 2.8e+20, "distance_to_the_next_valence_band_of_its_spin_eV": 0.02}, "structure": {"cell": {"a": 3.788, "b": 12.413, "c": 12.843}, "sites": [["Y", "4a", 0, 0.1182, 0], ["Y", "4a", 0, 0.3612, 0.2033], ["Mn", "4a", 0, 0.3745, 0.8393], ["S", "4a", 0, 0.0125, 0.7906], ["S", "4a", 0, 0.2599, 0.3901], ["S", "4a", 0, 0.2909, 0.6505], ["S", "4a", 0, 0.462, 0.0171]], "relaxed_in": "r²SCAN", "starting_structure": "a calculated one from the Materials Project"}, "ground_state": {"method": "r²SCAN", "program": "dft", "energy_above_hull_meV_per_atom": 37, "magnetic_order": "antiferromagnetic"}, "notes_on_the_results": {"notes": ["The magnetic cell is twice as large as the crystal's primitive cell. That folds the bands, so the next band can be the same one, brought from another wavevector.", "The remaining notes are on the crystal's structure and ground state.", "Another structure of this formula, one built by analogy with a form of Lu₂MnS₄, in space group Fd-3m, lies 16 meV per atom below the crystal.", "Without a U, the gap in r²SCAN of a compound with moments on an open d shell can be several times too narrow."]}, "run_times": {"this_property": ["r²SCAN single point with band energies, 7 runs (28 atoms, 90 k-points, spin-polarised): from 44 s (bands at 1 k-point) to 5.0 min (bands at 284 k-points) on 16 vCPUs (AMD EPYC), summing to 20 min.", "BoltzTraP2, band interpolation and Boltzmann transport (28 atoms, 12 bands, 603 irreducible k-points): 28 s on 4 vCPUs (AMD EPYC).", "Together these used 5.4 vCPU-hours."]}}